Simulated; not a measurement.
{"formula": "Gd3Al5O12", "space_group": "Ia-3d", "property": "core-level binding energy in X-ray photoemission", "of": {"line": "Al 2p3/2"}, "method": {"name": "HSE06 without the valence electrons' spin–orbit coupling, with a core electron taken out of one atom in a supercell of 80 atoms, and the valence electrons relaxed (ΔSCF)", "program": "dft", "known_error": "In our tests without moments, this calculation in HSE06 missed 25 measured lines of B to Ti by 0.45 eV on average, mostly on the low side."}, "notes": ["The spins were started in the crystal's antiferromagnetic order.", "Counted from the valence band's top, an energy tells as much of that top as of the atom's charge, and a spectrum that is counted from the Fermi level would lie higher.", "The sites of Al are numbered as the structure lists them, and a value without a site is the mean over its atoms.", "The energies are the calculation's own, with no measured line to set their scale. In the supercell, the DFT code's search for a lower state of the electrons was off. Satellites, vibrations and surfaces are left out.", "The remaining notes are on the crystal's structure and ground state.", "The gap in r²SCAN is typically 20 to 30% too narrow, by our tests.", "r²SCAN can choose the wrong magnetic order, or give one to a crystal that really has none."], "caution": "The crystal's structure or ground state is in some doubt; see the notes after the results.", "values": {"binding_energy_from_the_valence_band_top_eV": 70.46, "binding_energy_from_the_valence_band_top_by_site_eV": {"Al1": 70.62, "Al2": 70.36}, "counted_from": "the valence band's top"}, "structure": {"cell": {"a": 12.107}, "sites": [["Gd", "24c", 0.125, 0, 0.25], ["Al", "16a", 0, 0, 0], ["Al", "24d", 0.375, 0, 0.25], ["O", "96h", 0.0317, 0.049, 0.6483]], "relaxed_in": "r²SCAN", "starting_structure": "a calculated one from the Materials Project"}, "ground_state": {"method": "r²SCAN", "program": "dft", "energy_above_hull_meV_per_atom": 0, "magnetic_order": "antiferromagnetic", "kind_of_order_is_decided_in_this_method": false}, "notes_on_the_results": {"notes": ["The same calculation in plain r²SCAN gives a mean of 72.85 eV. Part of that difference is the core's own, and alike in all of the element's crystals.", "The hole leaves the supercell charged. The DFT code adds 0.56 eV for its periodic images, with the electrons' permittivity of 3.9 that it gives in PBEsol.", "The remaining notes are on the crystal's structure and ground state.", "The magnetic order is undecided, since the lowest states are too close to rank with confidence.", "The gap depends on the order: in r²SCAN and on the same k-points, another state, with a net moment of 7.0 μB per formula unit, has a gap that is 0.13 eV narrower."]}, "run_times": {"this_property": ["HSE06 single point (80 atoms, 2×2×2 k-mesh, spin-polarised): 1.9 min on 16 vCPUs (AMD EPYC).", "PBEsol DFPT permittivity and Born charges with their ground state (80 atoms, 3×3×3 k-mesh, further k-points of its own for the field's response, spin-polarised): 3.2 min on 16 vCPUs (AMD EPYC).", "pydefect, image-charge correction: 3 s on 4 vCPUs (AMD EPYC).", "HSE06 ΔSCF core-level binding energy from a ground state and a core-hole run, 2 runs (80 atoms, 2×2×2 k-mesh, spin-polarised): 16 to 24 min each on 32 vCPUs.", "r²SCAN single point (80 atoms, 2×2×2 k-mesh, spin-polarised): 23 s on 16 vCPUs (AMD EPYC).", "r²SCAN ΔSCF core-level binding energy from a ground state and a core-hole run, 2 runs (80 atoms, 2×2×2 k-mesh, spin-polarised): 90 s to 3.2 min each on 16 vCPUs (AMD EPYC).", "Together these used 24 vCPU-hours."]}}